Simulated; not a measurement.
{"formula": "CH6N6O", "space_group": "P2_1/c", "property": "spin–orbit splittings at the band edges", "method": {"name": "r²SCAN with spin–orbit coupling", "program": "dft", "known_error": "In our tests on 11 semiconductors with no atom heavier than tellurium, r²SCAN's split-off energies were typically 5% under the measured ones (in Carrier and Wei, arXiv:cond-mat/0403409), while its gaps are usually too narrow, and its spin splittings have had only one test against measurement (Sakano et al., arXiv:1205.3005)."}, "notes": ["The bands, and so the gap, were made self-consistent with spin–orbit coupling, with no atom moved.", "The crystal has an inversion, which with time reversal keeps every level twofold, so no band's spins are split.", "Coordinates of k are in the reciprocal axes of the conventional cell.", "The remaining notes are on the crystal's structure and ground state.", "In a crystal of molecules, the gap in r²SCAN+rVV10 was typically 35 to 45% narrower than by G₀W₀ in our tests."], "structure": {"cell": {"a": 10.523, "b": 6.594, "c": 6.577, "beta": 102}, "sites": [["C", "4e", 0.2014, 0.2099, 0.3234], ["H", "4e", 0.0303, 0.7381, 0.0916], ["H", "4e", 0.1151, 0.6226, 0.443], ["H", "4e", 0.1192, 0.6186, 0.9482], ["H", "4e", 0.1937, 0.7382, 0.6534], ["H", "4e", 0.4092, 0.598, 0.7224], ["H", "4e", 0.4008, 0.6252, 0.9677], ["O", "4e", 0.0976, 0.1107, 0.3091], ["N", "4e", 0.1141, 0.7501, 0.0335], ["N", "4e", 0.2193, 0.0878, 0.8324], ["N", "4e", 0.3224, 0.1281, 0.3347], ["N", "4e", 0.3506, 0.5764, 0.8264], ["N", "4e", 0.3479, 0.054, 0.8473], ["N", "4e", 0.4115, 0.2213, 0.8498]], "relaxed_in": "r²SCAN+rVV10", "starting_structure": "a measured one from the Crystallography Open Database"}, "values": {"r²SCAN_gap_without_the_coupling_eV": 4.27, "r²SCAN_gap_with_the_coupling_eV": 4.27, "valence_top_at": "zone-boundary point k = (0.5, 0, 0)", "conduction_bottom_at": "zone-boundary point k = (0.5, 0.5, −0.5)", "valence_spin_splitting_meV": 0, "valence_spin_splitting_coefficient_α_eV_Å": 0, "conduction_spin_splitting_meV": 0, "conduction_spin_splitting_coefficient_α_eV_Å": 0}, "ground_state": {"method": "r²SCAN+rVV10", "program": "dft", "energy_above_hull_meV_per_atom": 215, "magnetic_order": "none"}, "notes_on_the_results": {"notes": ["Without the coupling, neither edge is a threefold level that lies clear of the other bands, so no split-off energy is given.", "The remaining notes are on the crystal's structure and ground state.", "Its volume ends 6% smaller than in the measured structure from which it began. The calculation leaves out thermal and zero-point expansion."]}, "run_times": {"this_property": ["r²SCAN single point, 2 runs (56 atoms): 7 s (24 k-points) and 16 s (90 k-points) on 16 vCPUs (AMD EPYC).", "r²SCAN single point with band energies, 2 runs (56 atoms, 24 k-points): 10 s (bands at 33 k-points) and 18 s (bands at 76 k-points) on 16 vCPUs (AMD EPYC).", "r²SCAN+SOC single point with band energies (56 atoms, 24 k-points, with a search for the band edges over many further k-points): 23 s on 16 vCPUs (AMD EPYC).", "Together these used 20 vCPU-minutes."]}}